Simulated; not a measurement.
{"formula": "K2TbYSe4", "space_group": "P2/m", "property": "orbital make-up of the electronic states", "method": {"name": "r²SCAN+rVV10, with Löwdin's projections of the states", "program": "our DFT code", "known_error": "In our tests on 61 crystals, our DFT code and VASP agreed within 0.05 eV on a centre and 1 point on a share nine times in ten, but another choice of orbitals often changes a share by 10 to 60% of itself, and typically moves a centre by 0.1 eV, or by 0.3 for an early metal's d and 0.7 for a metal's p."}, "notes": ["Our DFT code projects the states on free atoms' orbitals, made orthogonal by Löwdin's method, and our own script averages over energy, so counts and shares are approximate.", "A shell's centre is the mean energy of the middle 80% of its filled states, over all its element's atoms, and its marks are the means around their 10% and 90% points. Its count includes its share of the bonds, so a formally empty shell has one too.", "Energies are from the valence-band top, and states are counted down to −17 eV. A shell may have gaps between its marks, so its centre is a mean and needn't be a level. Weight in a distant band can pull a mark far out, and the centre too.", "The shares of the highest filled and the lowest empty state are means over any states that are degenerate with them. Those within 0.3 eV can differ, since a flatter band nearby can outweigh that state.", "The rest of the states lies in shells that aren't named, such as most elements' outer s, or in no orbital, as between the atoms. Most metals' empty p shells aren't projected on, so their neighbours' counts and shares take in part of that weight.", "The d shells of Tb and Y are wide enough to take in part of the neighbours' states, so their weight in the filled states can be too high.", "These states are calculated without spin–orbit coupling, which would split Se 4p.", "The remaining notes are on the crystal's structure and ground state.", "Tb is calculated as trivalent, with its 4f electrons held in the core, so their moment and levels are left out. Its PAW file is pslibrary's, regenerated with an added f projector that was set by agreement with VASP.", "The gap in r²SCAN+rVV10 is usually too narrow, but the 4f levels that are left out, above all Pr's and Tb's, can really lie inside a wide gap, and make the real one narrower still."], "values": {"filled_shells": {"K 3p": {"electrons_per_atom": 6.0, "centre_eV": -13.14, "lower_mark_eV": -13.3, "upper_mark_eV": -12.9}, "Tb 5d": {"electrons_per_atom": 1.8, "centre_eV": null, "lower_mark_eV": null, "upper_mark_eV": -1.2}, "Y 4d": {"electrons_per_atom": 1.7, "centre_eV": null, "lower_mark_eV": null, "upper_mark_eV": -1.2}, "Se 4p": {"electrons_per_atom": 4.9, "centre_eV": -1.56, "lower_mark_eV": -2.7, "upper_mark_eV": -0.6}}, "shares_within_0.3_eV_of_the_valence_band_top_percent": {"Se 4p": 95, "Tb 5d": 1, "Y 4d": 1, "the rest": 2}, "shares_within_0.3_eV_of_the_conduction_band_bottom_percent": {"Y 4d": 39, "Tb 5d": 38, "Se 4p": 8, "the rest": 15}, "shares_of_the_highest_filled_state_percent": {"Se 4p": 99, "the rest": 1}, "shares_of_the_lowest_empty_state_percent": {"Y 4d": 39, "Tb 5d": 38, "Se 4p": 7, "the rest": 16}}, "structure": {"cell": {"a": 7.244, "b": 4.18, "c": 7.932, "beta": 107.73}, "sites": [["K", "1a", 0, 0, 0], ["K", "1e", 0.5, 0.5, 0], ["Tb", "1f", 0, 0.5, 0.5], ["Y", "1g", 0.5, 0, 0.5], ["Se", "2m", 0.2367, 0, 0.7084], ["Se", "2n", 0.2643, 0.5, 0.2918]], "relaxed_in": "r²SCAN+rVV10", "starting_structure": "a calculated one from the Alexandria database"}, "ground_state": {"method": "r²SCAN+rVV10", "program": "our DFT code", "energy_above_hull_meV_per_atom": 0, "magnetic_order_without_4f_moments": "none"}, "notes_on_the_results": {"notes": ["Part of Tb 5d lies far down, among the s bands, which pull its lower mark down to −10.6 eV, and can pull its centre too, which comes out at −2.67 eV, so neither is given as a value.", "Part of Y 4d lies far down, among the s bands, which pull its lower mark down to −10.5 eV, and can pull its centre too, which comes out at −2.60 eV, so neither is given as a value.", "The highest energy at which K 3p holds most of the states is −13.00 eV, and the next band begins 0.75 eV above that."]}, "run_times": {"this_property": ["Our DFT code, r²SCAN+rVV10 single point with density of states (8 atoms, 96 k-points, 832-point k-mesh for the density of states): 29 s on 16 vCPUs (Intel Xeon)."]}}